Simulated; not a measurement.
{"material": "VPd₂ on AlP(001)", "family": "metallic compounds on III–V and II–VI semiconductors", "design": {"semiconductor": "AlP", "face": "(001)", "contact": "VPd2"}, "name": "VPd₂ on AlP(001)", "semiconductor": "AlP", "semiconductor_face": "(001)", "contact": "VPd2", "contact_structure": "relaxed from COD 1523676", "contact_space_group": "Immm", "spin": "none, so any magnetic order is left out", "terminating_element": null, "segregated_element": null, "method": "Periodic cells of alternating semiconductor and contact, each with two interfaces and its own orientation of the contact, which takes the strain. The learned potential PET-MAD chose each cell's endings and arrangement. Our DFT code then relaxed all but the semiconductor's middle in r²SCAN (PAW, 480 eV). A barrier joins r²SCAN's Fermi level to the bulk's HSE06 band edges through the electrostatic potential in that middle, with spin–orbit coupling in the valence edge. It and the interface energy are means of the cell's two interfaces. The interface energy is against the bulk semiconductor and the strained contact, whose strain energy is the learned potential's, at the chemical potentials given, which are in the middle of any range that is left free, and against the pure element for any added atoms. That with no reservoir has each cell at the potentials that favour it least, of those that the two crystals allow. A relaxation has settled once its forces are under 0.12 eV/Å and the next step promises under 0.03 eV, or once they are under 0.35 eV/Å and two steps have gained under 0.03 eV.", "check_against_measurements": {"summary": "This method failed its comparison with measurements on such contacts. Against 47 published barriers of cleanly laid contacts on III–V crystals, nearly all pure metals and two on an antimony-covered face, it was 0.30 eV off (root mean square), and 0.19 eV too low on average. The difference between two contacts on one crystal was 0.22 eV off, which is worse than the 0.17 eV of predicting none, though the difference between two semiconductors under one metal did beat that. These compounds, the ordered alloys and interface energies are unchecked. So these values are this method's, and aren't known to be a real contact's.", "properties": {}}, "notes": ["every interface is clean and at 0 K; the search lets the outer 3 to 4 Å of each crystal mix, which for a reactive metal can take up most or all of the contact, as that may be only 11 Å thick", "the search is short and can miss the lowest arrangement, and the barriers have no image lowering or band bending", "the k-mesh is shifted to leave out the zone's centre, so states at a band's very edge aren't sampled; a negative barrier means that the Fermi level lies in the band, and its size is rough", "VASP supplied the band edges' small steps from the k-mesh to the true extrema, and the spin–orbit shift"], "caution": "Some of these results are doubtful; see the notes after them.", "electron_barrier_eV": 0.79, "hole_barrier_eV": 1.47, "hse06_band_gap_eV": 2.26, "interface_energy_J_per_m2": 0.29, "interface_energy_with_no_reservoir_J_per_m2": 0.95, "values_are": "means over the cells", "cells_without_a_result": 0, "barrier_standard_error_eV": 0.07, "barrier_standard_error_is": "from these cells' scatter", "chemical_potentials_against_the_elements_eV": {"Al": -0.75, "P": -0.75, "V": -0.42, "Pd": -0.21}, "cells": [{"contact_face": "(001)", "contact_strains_percent": [0.6, -3.3], "area_angstrom2": 59.9, "formula": "Al39P36Pd50V18", "electron_barrier_eV": 0.82, "hole_barrier_eV": 1.44, "interface_energy_J_per_m2": 0.3, "rough_electron_barriers_at_the_semiconductors_upper_and_lower_faces_from_the_field_in_its_middle_eV": [0.89, 0.75], "k_mesh": [6, 2, 1], "largest_force_eV_per_angstrom": 0.048, "relaxation_settled": true, "thickest_mixed_layer_angstrom": 3.5, "contact_atoms": 68, "contact_atoms_over_3.6_angstrom_from_the_semiconductors": 33, "structure_from_the_learned_potential": {"lattice_angstrom": [[3.869, 3.869, 0.0], [-7.738, 7.738, 0.0], [-4.876, 1.097, 40.979]], "species": ["V", "V", "V", "V", "V", "V", "Pd", "Pd", "Pd", "Pd", "Pd", "Pd", "Pd", "Al", "Al", "Al", "Pd", "Pd", "Al", "Pd", "Pd", "Pd", "P", "P", "P", "P", "Al", "Al", "Al", "Al", "P", "P", "P", "P", "Al", "Al", "Al", "Al", "P", "P", "P", "P", "Al", "Al", "Al", "Al", "P", "P", "P", "P", "Al", "Al", "Al", "Al", "P", "P", "P", "P", "Al", "Al", "Al", "Al", "P", "P", "P", "P", "Al", "Al", "Al", "Al", "P", "P", "P", "P", "Al", "Al", "Al", "Al", "P", "P", "P", "P", "Al", "Al", "Al", "Al", "Pd", "P", "Pd", "P", "P", "Pd", "Pd", "Pd", "Pd", "Pd", "Al", "Pd", "Al", "Al", "P", "Pd", "Pd", "Pd", "Pd", "Pd", "Pd", "V", "V", "V", "V", "V", "V", "Pd", "Pd", "Pd", "Pd", "Pd", "Pd", "Pd", "Pd", "Pd", "Pd", "Pd", "Pd", "V", "V", "V", "V", "V", "V", "Pd", "Pd", "Pd", "Pd", "Pd", "Pd", "Pd", "Pd", "Pd", "Pd", "Pd", "Pd"], "cartesian_positions_angstrom": [[-3.609, 3.617, -15.766], [-1.65, 5.583, -15.755], [-4.157, 8.018, -15.738], [-2.233, 9.976, -15.726], [0.984, 3.001, -15.439], [2.786, 4.729, -15.428], [-1.925, 7.758, -14.254], [-3.867, 5.82, -14.194], [-1.783, 3.781, -13.999], [0.341, 5.558, -13.949], [-5.929, 7.873, -13.924], [-4.067, 9.845, -13.9], [-0.112, 1.847, -13.305], [1.92, 3.705, -13.078], [-1.882, 5.76, -12.441], [-5.814, 5.886, -12.354], [-0.198, 7.788, -11.901], [-3.608, 7.638, -11.914], [-2.072, 2.359, -11.818], [-0.078, 4.012, -11.531], [3.915, 3.704, -11.486], [-5.777, 9.5, -11.481], [-3.839, 5.805, -10.415], [-3.714, 9.423, -10.324], [-0.058, 5.997, -10.24], [-0.112, 1.927, -10.272], [-5.766, 9.649, -8.925], [-5.712, 5.788, -8.911], [-2.0, 5.834, -8.892], [1.881, 5.821, -8.824], [-5.806, 7.727, -7.55], [1.93, 3.842, -7.549], [-1.93, 7.748, -7.513], [-1.933, 3.904, -7.516], [-0.0, -0.004, -6.162], [0.006, 3.867, -6.149], [-3.867, 3.869, -6.141], [-3.876, 7.745, -6.154], [0.0, 1.935, -4.788], [0.0, 5.804, -4.788], [-3.869, 5.804, -4.788], [-3.869, 9.673, -4.788], [-1.935, 9.673, -3.42], [1.935, 1.935, -3.42], [1.935, 5.804, -3.42], [-1.935, 5.804, -3.42], [-5.804, 7.738, -2.052], [1.935, 3.869, -2.052], [-1.935, 3.869, -2.052], [-1.935, 7.738, -2.052], [-3.869, 3.869, -0.684], [-3.869, 7.738, -0.684], [0.0, 0.0, -0.684], [0.0, 3.869, -0.684], [-3.869, 5.804, 0.684], [-3.869, 9.673, 0.684], [0.0, 1.935, 0.684], [0.0, 5.804, 0.684], [1.935, 5.804, 2.052], [-1.935, 5.804, 2.052], [-5.804, 5.804, 2.052], [1.935, 1.935, 2.052], [-1.935, 3.869, 3.42], [-1.935, 7.738, 3.42], [-5.804, 7.738, 3.42], [1.935, 3.869, 3.42], [0.0, 0.0, 4.788], [0.0, 3.869, 4.788], [-3.869, 3.869, 4.788], [-3.869, 7.738, 4.788], [0.017, 1.938, 6.187], [0.002, 5.796, 6.155], [-3.878, 5.802, 6.146], [-3.882, 9.679, 6.159], [1.931, 5.796, 7.532], [-5.812, 5.825, 7.509], [-1.945, 5.772, 7.502], [-5.782, 9.686, 7.577], [-1.97, 7.73, 8.826], [-1.996, 3.869, 8.925], [1.971, 3.903, 8.957], [-5.74, 7.717, 8.944], [-0.04, 3.776, 10.25], [-0.119, 7.702, 10.279], [-7.65, 7.75, 10.337], [-3.767, 7.625, 10.354], [-5.342, 5.862, 11.227], [-0.314, 5.759, 11.651], [-2.654, 5.506, 11.542], [-3.821, 9.64, 11.65], [0.171, 1.98, 11.75], [1.952, 4.767, 11.814], [2.122, 2.121, 13.067], [-3.664, 7.593, 13.096], [-2.933, 3.148, 13.191], [-0.141, 3.769, 13.428], [-4.697, 4.826, 13.31], [-2.746, 10.255, 13.836], [-1.857, 5.715, 13.941], [2.087, 4.965, 14.225], [-5.32, 8.063, 14.748], [0.444, 1.546, 15.305], [-2.053, 7.914, 15.483], [-3.997, 5.987, 15.462], [0.072, 5.733, 15.641], [-1.759, 3.67, 15.698], [2.838, 3.012, 15.576], [-6.407, 6.717, 16.692], [0.624, 3.476, 17.023], [-4.58, 8.446, 16.856], [2.417, 5.216, 17.087], [-2.027, 5.892, 17.18], [-3.927, 3.998, 17.186], [-1.635, 3.644, 18.414], [0.943, 1.099, 18.159], [-4.32, 6.334, 18.266], [0.257, 5.619, 18.429], [2.948, 2.963, 18.229], [-2.392, 8.31, 18.224], [-1.266, 1.35, 19.839], [-6.522, 6.631, 19.899], [-3.974, 4.07, 19.818], [0.678, 3.295, 19.83], [-4.595, 8.548, 19.897], [-2.05, 6.011, 19.811], [2.85, 3.038, 21.258], [-2.311, 8.204, 21.196], [0.253, 5.635, 21.109], [0.91, 1.114, 21.262], [-4.245, 6.264, 21.206], [-1.674, 3.696, 21.112], [-1.44, 1.519, 22.536], [-6.446, 6.532, 22.584], [-3.9, 3.99, 22.526], [0.503, 3.467, 22.538], [-4.505, 8.472, 22.578], [-1.966, 5.923, 22.523], [2.839, 3.066, 23.95], [-2.245, 8.136, 24.212], [0.195, 5.692, 24.259], [0.898, 1.144, 23.934], [-4.206, 6.238, 24.171], [-1.701, 3.709, 24.214]]}, "structure_relaxed_in_r2scan": {"lattice_angstrom": [[3.869, 3.869, 0.0], [-7.738, 7.738, 0.0], [-4.849, 1.057, 40.929]], "species": ["V", "V", "V", "V", "V", "V", "Pd", "Pd", "Pd", "Pd", "Pd", "Pd", "Pd", "Al", "Al", "Al", "Pd", "Pd", "Al", "Pd", "Pd", "Pd", "P", "P", "P", "P", "Al", "Al", "Al", "Al", "P", "P", "P", "P", "Al", "Al", "Al", "Al", "P", "P", "P", "P", "Al", "Al", "Al", "Al", "P", "P", "P", "P", "Al", "Al", "Al", "Al", "P", "P", "P", "P", "Al", "Al", "Al", "Al", "P", "P", "P", "P", "Al", "Al", "Al", "Al", "P", "P", "P", "P", "Al", "Al", "Al", "Al", "P", "P", "P", "P", "Al", "Al", "Al", "Al", "Pd", "P", "Pd", "P", "P", "Pd", "Pd", "Pd", "Pd", "Pd", "Al", "Pd", "Al", "Al", "P", "Pd", "Pd", "Pd", "Pd", "Pd", "Pd", "V", "V", "V", "V", "V", "V", "Pd", "Pd", "Pd", "Pd", "Pd", "Pd", "Pd", "Pd", "Pd", "Pd", "Pd", "Pd", "V", "V", "V", "V", "V", "V", "Pd", "Pd", "Pd", "Pd", "Pd", "Pd", "Pd", "Pd", "Pd", "Pd", "Pd", "Pd"], "cartesian_positions_angstrom": [[-3.637, 3.641, -15.735], [-1.645, 5.625, -15.746], [-4.178, 8.075, -15.702], [-2.283, 10.027, -15.68], [0.835, 2.967, -15.403], [2.879, 4.929, -15.404], [-1.932, 7.777, -14.234], [-3.863, 5.826, -14.178], [-1.694, 3.726, -14.076], [0.396, 5.534, -13.997], [-5.913, 7.865, -13.881], [-4.073, 9.818, -13.833], [-0.082, 1.806, -13.189], [1.976, 3.709, -13.05], [-1.815, 5.778, -12.6], [-5.812, 5.848, -12.42], [-0.149, 7.846, -11.918], [-3.626, 7.602, -11.915], [-2.102, 2.399, -11.897], [-0.07, 4.066, -11.563], [4.014, 3.635, -11.421], [-5.772, 9.537, -11.422], [-3.845, 5.818, -10.376], [-3.718, 9.341, -10.29], [-0.054, 6.032, -10.244], [-0.128, 1.924, -10.307], [-5.79, 9.638, -8.919], [-5.72, 5.785, -8.902], [-1.983, 5.829, -8.904], [1.875, 5.818, -8.852], [-5.82, 7.722, -7.537], [1.93, 3.843, -7.558], [-1.928, 7.738, -7.507], [-1.924, 3.896, -7.526], [-0.009, -0.004, -6.164], [0.009, 3.867, -6.158], [-3.861, 3.867, -6.151], [-3.878, 7.743, -6.161], [0.0, 1.935, -4.788], [0.0, 5.804, -4.788], [-3.869, 5.804, -4.788], [-3.869, 9.673, -4.788], [-1.935, 9.673, -3.42], [1.935, 1.935, -3.42], [1.935, 5.804, -3.42], [-1.935, 5.804, -3.42], [-5.804, 7.738, -2.052], [1.935, 3.869, -2.052], [-1.935, 3.869, -2.052], [-1.935, 7.738, -2.052], [-3.869, 3.869, -0.684], [-3.869, 7.738, -0.684], [0.0, 0.0, -0.684], [0.0, 3.869, -0.684], [-3.869, 5.804, 0.684], [-3.869, 9.673, 0.684], [0.0, 1.935, 0.684], [0.0, 5.804, 0.684], [1.935, 5.804, 2.052], [-1.935, 5.804, 2.052], [-5.804, 5.804, 2.052], [1.935, 1.935, 2.052], [-1.935, 3.869, 3.42], [-1.935, 7.738, 3.42], [-5.804, 7.738, 3.42], [1.935, 3.869, 3.42], [0.0, 0.0, 4.788], [0.0, 3.869, 4.788], [-3.869, 3.869, 4.788], [-3.869, 7.738, 4.788], [0.022, 1.935, 6.178], [0.002, 5.794, 6.152], [-3.878, 5.8, 6.148], [-3.88, 9.674, 6.161], [1.936, 5.795, 7.52], [-5.812, 5.8, 7.518], [-1.94, 5.76, 7.507], [-5.783, 9.665, 7.578], [-1.944, 7.706, 8.843], [-1.997, 3.851, 8.91], [1.975, 3.896, 8.931], [-5.746, 7.693, 8.942], [-0.033, 3.81, 10.217], [-0.092, 7.75, 10.323], [-7.659, 7.74, 10.33], [-3.767, 7.608, 10.358], [-5.33, 5.863, 11.296], [-0.321, 5.756, 11.683], [-2.648, 5.565, 11.606], [-3.808, 9.618, 11.656], [0.198, 2.01, 11.689], [1.984, 4.804, 11.788], [2.109, 2.147, 13.05], [-3.737, 7.645, 13.136], [-2.901, 3.174, 13.154], [-0.144, 3.84, 13.368], [-4.702, 4.802, 13.398], [-2.705, 10.318, 13.847], [-1.903, 5.753, 14.026], [2.072, 4.96, 14.239], [-5.316, 8.127, 14.819], [0.428, 1.598, 15.232], [-2.115, 7.962, 15.502], [-4.032, 6.013, 15.465], [0.072, 5.734, 15.607], [-1.768, 3.68, 15.673], [2.85, 3.022, 15.573], [-6.434, 6.686, 16.739], [0.623, 3.467, 17.007], [-4.593, 8.479, 16.925], [2.435, 5.242, 17.064], [-2.046, 5.903, 17.158], [-3.926, 4.015, 17.138], [-1.641, 3.658, 18.4], [0.937, 1.098, 18.158], [-4.323, 6.345, 18.269], [0.264, 5.618, 18.396], [2.923, 2.996, 18.233], [-2.387, 8.307, 18.233], [-1.272, 1.364, 19.822], [-6.527, 6.638, 19.883], [-3.979, 4.073, 19.785], [0.67, 3.302, 19.812], [-4.6, 8.564, 19.881], [-2.046, 6.014, 19.786], [2.84, 3.054, 21.262], [-2.308, 8.206, 21.182], [0.256, 5.645, 21.074], [0.907, 1.123, 21.239], [-4.235, 6.27, 21.201], [-1.677, 3.707, 21.082], [-1.452, 1.547, 22.538], [-6.445, 6.544, 22.567], [-3.886, 3.98, 22.507], [0.481, 3.486, 22.534], [-4.513, 8.478, 22.57], [-1.945, 5.907, 22.499], [2.828, 3.078, 23.929], [-2.258, 8.15, 24.114], [0.216, 5.686, 24.223], [0.891, 1.153, 23.891], [-4.173, 6.209, 24.143], [-1.734, 3.756, 24.254]]}}, {"contact_face": "(010)", "contact_strains_percent": [0.6, -0.6], "area_angstrom2": 44.9, "formula": "Al27P26Pd28V12", "electron_barrier_eV": 0.57, "hole_barrier_eV": 1.69, "interface_energy_J_per_m2": 0.41, "depth_of_the_deepest_atom_whose_bonding_differs_from_the_bulks_angstrom": 4.1, "k_mesh": [6, 4, 1], "largest_force_eV_per_angstrom": 0.052, "relaxation_settled": true, "thickest_mixed_layer_angstrom": 2.4, "contact_atoms": 40, "contact_atoms_over_3.6_angstrom_from_the_semiconductors": 21, "structure_from_the_learned_potential": {"lattice_angstrom": [[3.869, 3.869, 0.0], [-7.738, 3.869, 0.0], [1.927, -1.825, 36.186]], "species": ["V", "V", "Pd", "Pd", "Pd", "Pd", "Al", "Al", "Al", "Pd", "Pd", "Pd", "P", "P", "Pd", "Al", "Al", "Al", "P", "P", "P", "Al", "Al", "Al", "P", "P", "P", "Al", "Al", "Al", "P", "P", "P", "Al", "Al", "Al", "P", "P", "P", "Al", "Al", "Al", "P", "P", "P", "Al", "Al", "Al", "P", "P", "P", "Al", "Al", "Al", "P", "P", "P", "Al", "Al", "Al", "P", "P", "P", "Pd", "Pd", "Pd", "Pd", "V", "V", "V", "Pd", "Pd", "Pd", "Pd", "V", "V", "V", "Pd", "Pd", "Pd", "Pd", "V", "V", "Pd", "Pd", "Pd", "Pd", "V", "V", "Pd", "Pd", "Pd", "Pd"], "cartesian_positions_angstrom": [[1.927, 3.752, -13.798], [0.0, 1.834, -13.746], [-3.871, 5.695, -13.64], [-5.803, 3.784, -13.608], [0.034, 5.656, -13.622], [-1.893, 3.712, -13.607], [-3.839, 3.749, -11.906], [-3.884, 7.572, -11.88], [0.018, 3.832, -11.742], [-1.946, 5.672, -11.568], [1.654, 1.939, -11.561], [-1.615, 1.789, -11.52], [0.076, 5.797, -10.241], [-3.933, 5.681, -10.218], [0.031, 0.415, -9.462], [1.802, 2.005, -8.929], [-1.791, 1.989, -8.934], [-1.911, 5.816, -8.875], [1.924, 3.907, -7.536], [-5.816, 3.896, -7.532], [-1.91, 3.88, -7.539], [-3.853, 3.872, -6.159], [-0.004, -0.007, -6.146], [-0.006, 3.876, -6.138], [-3.869, 5.804, -4.788], [0.0, 1.935, -4.788], [0.0, 5.804, -4.788], [-1.935, 1.935, -3.42], [-1.935, 5.804, -3.42], [-5.804, 5.804, -3.42], [-1.935, 3.869, -2.052], [-5.804, 3.869, -2.052], [1.935, 3.869, -2.052], [0.0, 0.0, -0.684], [0.0, 3.869, -0.684], [-3.869, 3.869, -0.684], [0.0, 1.935, 0.684], [0.0, 5.804, 0.684], [-3.869, 5.804, 0.684], [-1.935, 5.804, 2.052], [1.935, 1.935, 2.052], [-1.935, 1.935, 2.052], [-5.804, 3.869, 3.42], [1.935, 3.869, 3.42], [-1.935, 3.869, 3.42], [0.0, 3.869, 4.788], [-3.869, 3.869, 4.788], [0.0, 0.0, 4.788], [-0.011, 5.804, 6.17], [-3.87, 5.804, 6.158], [0.009, 1.934, 6.17], [-1.936, 1.934, 7.513], [-5.788, 5.786, 7.53], [-1.951, 5.819, 7.531], [1.968, 3.861, 8.881], [-1.97, 3.876, 8.884], [-5.804, 3.868, 8.948], [0.001, 3.866, 10.148], [-0.004, 0.044, 10.295], [-3.867, 3.821, 10.299], [-0.168, 2.048, 11.64], [0.166, 5.685, 11.64], [-3.869, 5.803, 11.666], [1.92, 1.944, 12.983], [-1.919, 5.788, 12.982], [-0.014, 0.01, 12.998], [-3.855, 3.855, 12.998], [0.003, 3.864, 13.16], [-1.936, 1.93, 13.214], [-3.868, 5.798, 14.959], [-1.902, 3.832, 14.969], [1.905, 3.901, 14.971], [-0.025, 5.815, 14.979], [0.028, 1.918, 14.981], [-5.802, 3.865, 14.993], [-0.002, 3.866, 16.861], [-1.936, 1.931, 16.862], [-1.966, 5.826, 16.872], [-3.892, 3.896, 16.864], [-3.839, 7.703, 16.863], [-5.765, 5.773, 16.871], [-5.803, 3.86, 18.732], [-3.867, 5.796, 18.736], [-0.032, 1.962, 18.73], [1.904, 3.897, 18.733], [-1.898, 3.835, 18.743], [0.038, 5.769, 18.741], [0.008, 3.859, 20.662], [-1.928, 1.927, 20.636], [-1.95, 5.829, 20.62], [-3.874, 3.879, 20.615], [-3.865, 7.723, 20.61], [-5.788, 5.772, 20.599]]}, "structure_relaxed_in_r2scan": {"lattice_angstrom": [[3.869, 3.869, 0.0], [-7.738, 3.869, 0.0], [1.934, -1.84, 36.218]], "species": ["V", "V", "Pd", "Pd", "Pd", "Pd", "Al", "Al", "Al", "Pd", "Pd", "Pd", "P", "P", "Pd", "Al", "Al", "Al", "P", "P", "P", "Al", "Al", "Al", "P", "P", "P", "Al", "Al", "Al", "P", "P", "P", "Al", "Al", "Al", "P", "P", "P", "Al", "Al", "Al", "P", "P", "P", "Al", "Al", "Al", "P", "P", "P", "Al", "Al", "Al", "P", "P", "P", "Al", "Al", "Al", "P", "P", "P", "Pd", "Pd", "Pd", "Pd", "V", "V", "V", "Pd", "Pd", "Pd", "Pd", "V", "V", "V", "Pd", "Pd", "Pd", "Pd", "V", "V", "Pd", "Pd", "Pd", "Pd", "V", "V", "Pd", "Pd", "Pd", "Pd"], "cartesian_positions_angstrom": [[1.92, 3.769, -13.85], [0.009, 1.863, -13.734], [-3.896, 5.707, -13.651], [-5.83, 3.794, -13.599], [0.034, 5.687, -13.644], [-1.885, 3.73, -13.599], [-3.846, 3.773, -11.947], [-3.904, 7.564, -11.918], [0.028, 3.876, -11.806], [-1.952, 5.689, -11.52], [1.638, 1.967, -11.544], [-1.595, 1.793, -11.526], [0.102, 5.816, -10.257], [-3.958, 5.668, -10.21], [0.057, 0.468, -9.518], [1.819, 1.993, -8.904], [-1.796, 1.963, -8.925], [-1.899, 5.797, -8.89], [1.926, 3.889, -7.515], [-5.827, 3.866, -7.533], [-1.908, 3.868, -7.542], [-3.858, 3.87, -6.175], [-0.005, -0.013, -6.146], [-0.01, 3.878, -6.145], [-3.869, 5.804, -4.788], [0.0, 1.935, -4.788], [0.0, 5.804, -4.788], [-1.935, 1.935, -3.42], [-1.935, 5.804, -3.42], [-5.804, 5.804, -3.42], [-1.935, 3.869, -2.052], [-5.804, 3.869, -2.052], [1.935, 3.869, -2.052], [0.0, 0.0, -0.684], [0.0, 3.869, -0.684], [-3.869, 3.869, -0.684], [0.0, 1.935, 0.684], [0.0, 5.804, 0.684], [-3.869, 5.804, 0.684], [-1.935, 5.804, 2.052], [1.935, 1.935, 2.052], [-1.935, 1.935, 2.052], [-5.804, 3.869, 3.42], [1.935, 3.869, 3.42], [-1.935, 3.869, 3.42], [0.0, 3.869, 4.788], [-3.869, 3.869, 4.788], [0.0, 0.0, 4.788], [-0.008, 5.805, 6.161], [-3.868, 5.804, 6.152], [0.01, 1.933, 6.161], [-1.934, 1.933, 7.518], [-5.79, 5.783, 7.535], [-1.947, 5.822, 7.535], [1.969, 3.858, 8.872], [-1.966, 3.877, 8.872], [-5.802, 3.868, 8.943], [0.002, 3.866, 10.145], [-0.007, 0.017, 10.294], [-3.858, 3.847, 10.295], [-0.17, 2.031, 11.601], [0.178, 5.701, 11.601], [-3.867, 5.801, 11.689], [1.898, 1.961, 12.984], [-1.892, 5.77, 12.982], [-0.002, 0.031, 13.014], [-3.861, 3.831, 13.013], [0.003, 3.865, 13.145], [-1.93, 1.932, 13.214], [-3.866, 5.8, 14.955], [-1.908, 3.846, 14.97], [1.913, 3.886, 14.972], [-0.002, 5.799, 14.987], [0.007, 1.932, 14.991], [-5.8, 3.864, 14.963], [0.003, 3.868, 16.878], [-1.935, 1.932, 16.873], [-1.962, 5.825, 16.863], [-3.888, 3.887, 16.863], [-3.84, 7.709, 16.863], [-5.766, 5.773, 16.862], [-5.8, 3.863, 18.751], [-3.864, 5.797, 18.739], [-0.024, 1.958, 18.735], [1.908, 3.893, 18.746], [-1.903, 3.842, 18.754], [0.027, 5.777, 18.745], [0.006, 3.857, 20.703], [-1.925, 1.932, 20.63], [-1.939, 5.826, 20.638], [-3.879, 3.876, 20.638], [-3.856, 7.728, 20.631], [-5.795, 5.777, 20.619]]}}, {"contact_face": "(001)", "contact_strains_percent": [0.9, -3.6], "area_angstrom2": 89.8, "formula": "Al54P48Pd75V27", "electron_barrier_eV": 0.88, "hole_barrier_eV": 1.37, "interface_energy_J_per_m2": 0.37, "rough_electron_barriers_at_the_semiconductors_upper_and_lower_faces_from_the_field_in_its_middle_eV": [0.77, 1.0], "depth_of_the_deepest_atom_whose_bonding_differs_from_the_bulks_angstrom": 5.4, "k_mesh": [4, 2, 1], "largest_force_eV_per_angstrom": 0.076, "relaxation_settled": true, "thickest_mixed_layer_angstrom": 3.3, "contact_atoms": 102, "contact_atoms_over_3.6_angstrom_from_the_semiconductors": 52, "structure_from_the_learned_potential": {"lattice_angstrom": [[7.738, 0.0, 0.0], [0.0, 11.608, 0.0], [-0.398, -1.117, 38.475]], "species": ["V", "V", "V", "V", "V", "V", "V", "V", "V", "Pd", "Pd", "Pd", "Pd", "Pd", "Pd", "Pd", "Pd", "Pd", "Al", "Al", "Al", "Al", "Pd", "Al", "Pd", "Pd", "Al", "Pd", "Pd", "Pd", "Pd", "Pd", "Pd", "Pd", "P", "P", "P", "P", "P", "P", "Pd", "Al", "Al", "Al", "Al", "Al", "Al", "P", "P", "P", "P", "P", "P", "Al", "Al", "Al", "Al", "Al", "Al", "P", "P", "P", "P", "P", "P", "Al", "Al", "Al", "Al", "Al", "Al", "P", "P", "P", "P", "P", "P", "Al", "Al", "Al", "Al", "Al", "Al", "P", "P", "P", "P", "P", "P", "Al", "Al", "Al", "Al", "Al", "Al", "P", "P", "P", "P", "P", "P", "Al", "Al", "Al", "Al", "Al", "Al", "P", "P", "P", "P", "P", "P", "Al", "Al", "Al", "Al", "Al", "Al", "Pd", "P", "P", "P", "P", "P", "P", "Pd", "Pd", "Pd", "Pd", "Al", "Al", "Al", "Pd", "Al", "Al", "Al", "Pd", "Pd", "Pd", "Pd", "Pd", "Pd", "Pd", "Pd", "Pd", "Pd", "Pd", "Pd", "Pd", "V", "V", "V", "V", "V", "V", "V", "V", "V", "Pd", "Pd", "Pd", "Pd", "Pd", "Pd", "Pd", "Pd", "Pd", "Pd", "Pd", "Pd", "Pd", "Pd", "Pd", "Pd", "Pd", "Pd", "V", "V", "V", "V", "V", "V", "V", "V", "V", "Pd", "Pd", "Pd", "Pd", "Pd", "Pd", "Pd", "Pd", "Pd", "Pd", "Pd", "Pd", "Pd", "Pd", "Pd", "Pd", "Pd", "Pd"], "cartesian_positions_angstrom": [[4.881, 3.382, -15.96], [0.563, 4.352, -15.926], [5.729, 0.491, -15.932], [2.305, 11.124, -15.848], [7.436, 7.292, -15.883], [3.156, 8.197, -15.87], [1.447, 1.925, -15.71], [6.552, 9.694, -15.716], [4.021, 5.8, -15.723], [0.139, -0.036, -14.459], [2.68, 3.881, -14.472], [5.354, 7.801, -14.376], [6.458, 5.274, -14.378], [6.807, 2.467, -14.31], [1.214, 9.057, -14.381], [4.103, 10.252, -14.199], [1.482, 6.323, -14.292], [3.913, 1.414, -14.359], [4.85, 3.611, -13.248], [5.823, 0.237, -13.093], [1.921, 10.903, -12.869], [3.11, 8.199, -13.039], [3.923, 5.881, -12.977], [0.612, 4.218, -12.991], [6.79, 9.534, -12.634], [1.563, 1.86, -13.006], [7.337, 7.116, -12.781], [3.797, 0.154, -11.656], [5.792, 2.21, -11.512], [6.186, 5.113, -11.459], [3.041, 3.737, -11.487], [7.796, 0.197, -11.456], [4.961, 7.877, -11.336], [2.327, 7.781, -10.688], [0.021, 9.706, -10.376], [0.452, 4.249, -10.586], [3.795, 5.811, -10.523], [3.858, 9.801, -10.387], [0.07, 2.097, -10.062], [3.798, 1.951, -10.177], [7.456, 7.311, -10.292], [5.804, 9.653, -9.009], [1.795, 5.696, -9.071], [1.942, 9.681, -8.931], [5.7, 5.81, -9.016], [5.768, 1.994, -8.802], [1.981, 1.918, -8.707], [5.805, 11.588, -7.562], [5.8, 7.732, -7.589], [1.901, 7.679, -7.599], [1.939, -0.058, -7.473], [5.807, 3.955, -7.518], [1.976, 3.916, -7.468], [3.899, -0.01, -6.153], [3.898, 3.889, -6.127], [3.845, 7.723, -6.193], [-0.025, -0.008, -6.153], [0.012, 3.886, -6.15], [-0.012, 7.731, -6.179], [3.869, 1.935, -4.788], [3.869, 5.804, -4.788], [3.869, 9.673, -4.788], [0.0, 1.935, -4.788], [0.0, 5.804, -4.788], [0.0, 9.673, -4.788], [5.804, 9.673, -3.42], [5.804, 1.935, -3.42], [5.804, 5.804, -3.42], [1.935, 9.673, -3.42], [1.935, 1.935, -3.42], [1.935, 5.804, -3.42], [5.804, 11.608, -2.052], [5.804, 3.869, -2.052], [5.804, 7.738, -2.052], [1.935, 11.608, -2.052], [1.935, 3.869, -2.052], [1.935, 7.738, -2.052], [0.0, 7.738, -0.684], [0.0, 0.0, -0.684], [0.0, 3.869, -0.684], [3.869, 7.738, -0.684], [3.869, 0.0, -0.684], [3.869, 3.869, -0.684], [0.0, 9.673, 0.684], [0.0, 1.935, 0.684], [0.0, 5.804, 0.684], [3.869, 9.673, 0.684], [3.869, 1.935, 0.684], [3.869, 5.804, 0.684], [1.935, 5.804, 2.052], [1.935, 9.673, 2.052], [1.935, 1.935, 2.052], [5.804, 5.804, 2.052], [5.804, 9.673, 2.052], [5.804, 1.935, 2.052], [1.935, 7.738, 3.42], [1.935, 11.608, 3.42], [1.935, 3.869, 3.42], [5.804, 7.738, 3.42], [5.804, 11.608, 3.42], [5.804, 3.869, 3.42], [3.869, 3.869, 4.788], [3.869, 7.738, 4.788], [3.869, 0.0, 4.788], [7.738, 3.869, 4.788], [7.738, 7.738, 4.788], [7.738, 0.0, 4.788], [3.951, 5.819, 6.13], [3.91, 9.684, 6.132], [3.815, 1.907, 6.165], [7.769, 5.761, 6.255], [7.715, 9.671, 6.129], [7.658, 1.968, 6.217], [1.943, 9.649, 7.404], [2.078, 5.747, 7.523], [1.892, 1.946, 7.561], [5.82, 9.698, 7.553], [5.702, 1.966, 7.616], [5.8, 5.841, 7.643], [0.224, 3.921, 8.186], [1.624, 11.48, 8.86], [2.932, 3.838, 8.948], [2.227, 7.792, 8.858], [5.928, 7.812, 8.95], [5.645, -0.019, 9.006], [5.22, 3.944, 8.962], [4.055, 8.827, 9.974], [1.667, 5.545, 10.067], [6.577, 2.379, 10.13], [1.757, 2.09, 10.135], [0.241, 7.897, 10.134], [3.515, 0.056, 10.205], [7.633, 0.101, 10.564], [1.727, 9.912, 10.908], [3.644, 4.44, 11.393], [2.808, 7.342, 11.408], [0.292, 3.781, 11.444], [7.043, 6.014, 11.542], [4.32, 2.084, 11.576], [5.401, 11.144, 11.58], [6.17, 8.58, 11.63], [6.958, 1.59, 12.791], [4.606, 6.448, 12.836], [2.908, 0.095, 12.87], [0.85, 8.033, 12.863], [1.746, 5.448, 12.89], [3.79, 9.144, 12.898], [5.77, 4.009, 12.888], [2.057, 2.693, 12.937], [7.726, 10.593, 12.933], [4.464, 2.031, 14.134], [7.07, 6.04, 14.126], [5.32, 11.165, 14.13], [6.174, 8.539, 14.142], [3.627, 4.521, 14.39], [0.157, 3.546, 14.392], [1.893, 9.849, 14.502], [1.026, 0.784, 14.485], [2.771, 7.33, 14.497], [2.326, 2.74, 15.652], [6.576, 1.458, 15.54], [3.246, 0.199, 15.62], [1.466, 5.354, 15.62], [5.765, 4.053, 15.61], [0.531, 7.903, 15.601], [4.96, 6.64, 15.567], [7.383, 10.46, 15.614], [4.14, 9.248, 15.612], [0.156, 3.373, 17.126], [4.506, 2.144, 17.146], [1.003, 0.79, 17.123], [7.055, 5.966, 17.154], [3.625, 4.72, 17.129], [6.186, 8.544, 17.199], [2.77, 7.299, 17.125], [5.34, 11.16, 17.186], [1.897, 9.854, 17.122], [5.763, 4.08, 18.487], [2.325, 2.752, 18.467], [6.625, 1.443, 18.493], [4.901, 6.622, 18.509], [1.463, 5.313, 18.462], [4.04, 9.198, 18.496], [0.608, 7.933, 18.484], [3.178, 0.215, 18.469], [7.482, 10.472, 18.511], [0.162, 3.392, 19.814], [4.499, 2.13, 19.818], [1.035, 0.826, 19.827], [7.087, 6.015, 19.836], [3.603, 4.689, 19.833], [6.182, 8.562, 19.88], [2.729, 7.248, 19.827], [5.307, 11.114, 19.846], [1.925, 9.873, 19.826], [5.81, 4.095, 21.348], [2.324, 2.757, 21.306], [6.598, 1.424, 21.363], [4.894, 6.62, 21.337], [1.428, 5.297, 21.391], [3.981, 9.155, 21.413], [0.65, 7.962, 21.373], [3.207, 0.212, 21.362], [7.504, 10.498, 21.322]]}, "structure_relaxed_in_r2scan": {"lattice_angstrom": [[7.738, 0.0, 0.0], [0.0, 11.608, 0.0], [-0.397, -1.105, 38.47]], "species": ["V", "V", "V", "V", "V", "V", "V", "V", "V", "Pd", "Pd", "Pd", "Pd", "Pd", "Pd", "Pd", "Pd", "Pd", "Al", "Al", "Al", "Al", "Pd", "Al", "Pd", "Pd", "Al", "Pd", "Pd", "Pd", "Pd", "Pd", "Pd", "Pd", "P", "P", "P", "P", "P", "P", "Pd", "Al", "Al", "Al", "Al", "Al", "Al", "P", "P", "P", "P", "P", "P", "Al", "Al", "Al", "Al", "Al", "Al", "P", "P", "P", "P", "P", "P", "Al", "Al", "Al", "Al", "Al", "Al", "P", "P", "P", "P", "P", "P", "Al", "Al", "Al", "Al", "Al", "Al", "P", "P", "P", "P", "P", "P", "Al", "Al", "Al", "Al", "Al", "Al", "P", "P", "P", "P", "P", "P", "Al", "Al", "Al", "Al", "Al", "Al", "P", "P", "P", "P", "P", "P", "Al", "Al", "Al", "Al", "Al", "Al", "Pd", "P", "P", "P", "P", "P", "P", "Pd", "Pd", "Pd", "Pd", "Al", "Al", "Al", "Pd", "Al", "Al", "Al", "Pd", "Pd", "Pd", "Pd", "Pd", "Pd", "Pd", "Pd", "Pd", "Pd", "Pd", "Pd", "Pd", "V", "V", "V", "V", "V", "V", "V", "V", "V", "Pd", "Pd", "Pd", "Pd", "Pd", "Pd", "Pd", "Pd", "Pd", "Pd", "Pd", "Pd", "Pd", "Pd", "Pd", "Pd", "Pd", "Pd", "V", "V", "V", "V", "V", "V", "V", "V", "V", "Pd", "Pd", "Pd", "Pd", "Pd", "Pd", "Pd", "Pd", "Pd", "Pd", "Pd", "Pd", "Pd", "Pd", "Pd", "Pd", "Pd", "Pd"], "cartesian_positions_angstrom": [[4.872, 3.352, -15.977], [0.57, 4.37, -15.94], [5.72, 0.484, -15.931], [2.306, 11.132, -15.824], [7.45, 7.28, -15.895], [3.147, 8.174, -15.858], [1.445, 1.913, -15.696], [6.572, 9.693, -15.741], [4.006, 5.791, -15.692], [0.123, -0.026, -14.458], [2.67, 3.87, -14.47], [5.359, 7.812, -14.406], [6.435, 5.266, -14.402], [6.811, 2.476, -14.328], [1.203, 9.057, -14.385], [4.126, 10.26, -14.198], [1.489, 6.324, -14.295], [3.887, 1.39, -14.344], [4.844, 3.602, -13.285], [5.823, 0.287, -13.097], [1.913, 10.92, -12.887], [3.099, 8.212, -13.051], [3.937, 5.889, -13.011], [0.607, 4.24, -13.013], [6.792, 9.575, -12.699], [1.546, 1.861, -12.997], [7.293, 7.109, -12.847], [3.81, 0.126, -11.643], [5.804, 2.257, -11.529], [6.173, 5.11, -11.441], [3.104, 3.726, -11.503], [7.768, 0.191, -11.444], [5.0, 7.916, -11.435], [2.378, 7.724, -10.708], [-0.024, 9.661, -10.355], [0.48, 4.25, -10.604], [3.828, 5.829, -10.492], [3.834, 9.77, -10.352], [0.094, 2.11, -10.06], [3.82, 1.934, -10.167], [7.494, 7.273, -10.371], [5.781, 9.677, -8.981], [1.818, 5.689, -9.083], [1.909, 9.67, -8.942], [5.701, 5.825, -9.005], [5.785, 1.985, -8.804], [1.992, 1.917, -8.703], [5.809, 11.596, -7.546], [5.786, 7.742, -7.579], [1.89, 7.678, -7.593], [1.934, -0.065, -7.48], [5.813, 3.957, -7.525], [1.974, 3.922, -7.476], [3.891, -0.01, -6.155], [3.897, 3.89, -6.134], [3.833, 7.721, -6.194], [-0.017, -0.007, -6.151], [0.014, 3.882, -6.154], [-0.016, 7.734, -6.181], [3.869, 1.935, -4.788], [3.869, 5.804, -4.788], [3.869, 9.673, -4.788], [0.0, 1.935, -4.788], [0.0, 5.804, -4.788], [0.0, 9.673, -4.788], [5.804, 9.673, -3.42], [5.804, 1.935, -3.42], [5.804, 5.804, -3.42], [1.935, 9.673, -3.42], [1.935, 1.935, -3.42], [1.935, 5.804, -3.42], [5.804, 11.608, -2.052], [5.804, 3.869, -2.052], [5.804, 7.738, -2.052], [1.935, 11.608, -2.052], [1.935, 3.869, -2.052], [1.935, 7.738, -2.052], [0.0, 7.738, -0.684], [0.0, 0.0, -0.684], [0.0, 3.869, -0.684], [3.869, 7.738, -0.684], [3.869, 0.0, -0.684], [3.869, 3.869, -0.684], [0.0, 9.673, 0.684], [0.0, 1.935, 0.684], [0.0, 5.804, 0.684], [3.869, 9.673, 0.684], [3.869, 1.935, 0.684], [3.869, 5.804, 0.684], [1.935, 5.804, 2.052], [1.935, 9.673, 2.052], [1.935, 1.935, 2.052], [5.804, 5.804, 2.052], [5.804, 9.673, 2.052], [5.804, 1.935, 2.052], [1.935, 7.738, 3.42], [1.935, 11.608, 3.42], [1.935, 3.869, 3.42], [5.804, 7.738, 3.42], [5.804, 11.608, 3.42], [5.804, 3.869, 3.42], [3.869, 3.869, 4.788], [3.869, 7.738, 4.788], [3.869, 0.0, 4.788], [7.738, 3.869, 4.788], [7.738, 7.738, 4.788], [7.738, 0.0, 4.788], [3.958, 5.818, 6.136], [3.912, 9.685, 6.133], [3.795, 1.914, 6.166], [7.784, 5.757, 6.248], [7.723, 9.673, 6.122], [7.667, 1.957, 6.194], [1.944, 9.66, 7.416], [2.094, 5.743, 7.554], [1.88, 1.989, 7.587], [5.829, 9.694, 7.553], [5.707, 1.965, 7.577], [5.819, 5.865, 7.644], [0.264, 3.97, 8.177], [1.595, 11.488, 8.859], [2.998, 3.837, 8.984], [2.208, 7.8, 8.836], [5.936, 7.825, 8.959], [5.635, -0.01, 8.98], [5.276, 3.93, 8.912], [4.033, 8.835, 9.97], [1.688, 5.55, 10.097], [6.614, 2.388, 10.092], [1.763, 2.066, 10.138], [0.264, 7.886, 10.178], [3.505, 0.043, 10.212], [7.613, 0.067, 10.558], [1.738, 9.896, 10.967], [3.614, 4.46, 11.452], [2.797, 7.373, 11.461], [0.309, 3.761, 11.467], [7.038, 6.001, 11.558], [4.339, 2.124, 11.538], [5.391, 11.153, 11.589], [6.15, 8.55, 11.628], [6.96, 1.575, 12.773], [4.603, 6.456, 12.852], [2.939, 0.119, 12.865], [0.802, 8.019, 12.882], [1.711, 5.45, 12.914], [3.806, 9.176, 12.906], [5.76, 4.011, 12.89], [2.106, 2.697, 12.942], [7.698, 10.572, 12.915], [4.486, 2.026, 14.101], [7.063, 6.036, 14.115], [5.325, 11.181, 14.114], [6.144, 8.533, 14.111], [3.631, 4.546, 14.386], [0.162, 3.532, 14.388], [1.891, 9.86, 14.477], [1.024, 0.725, 14.433], [2.752, 7.394, 14.485], [2.33, 2.74, 15.638], [6.575, 1.456, 15.518], [3.258, 0.209, 15.604], [1.467, 5.352, 15.614], [5.768, 4.054, 15.599], [0.511, 7.896, 15.597], [4.956, 6.643, 15.569], [7.359, 10.44, 15.596], [4.145, 9.26, 15.616], [0.156, 3.375, 17.111], [4.514, 2.14, 17.141], [0.996, 0.785, 17.09], [7.051, 5.971, 17.16], [3.624, 4.712, 17.114], [6.18, 8.544, 17.217], [2.765, 7.297, 17.112], [5.342, 11.161, 17.201], [1.89, 9.853, 17.099], [5.76, 4.096, 18.478], [2.322, 2.746, 18.451], [6.628, 1.44, 18.484], [4.9, 6.617, 18.505], [1.466, 5.31, 18.459], [4.042, 9.192, 18.498], [0.602, 7.946, 18.488], [3.18, 0.222, 18.458], [7.484, 10.465, 18.514], [0.158, 3.391, 19.813], [4.5, 2.128, 19.824], [1.034, 0.825, 19.807], [7.086, 6.017, 19.846], [3.601, 4.686, 19.82], [6.173, 8.561, 19.9], [2.731, 7.245, 19.828], [5.302, 11.114, 19.869], [1.932, 9.875, 19.819], [5.795, 4.09, 21.346], [2.319, 2.754, 21.31], [6.609, 1.436, 21.372], [4.886, 6.616, 21.354], [1.431, 5.299, 21.388], [3.966, 9.143, 21.435], [0.66, 7.972, 21.373], [3.192, 0.208, 21.368], [7.512, 10.51, 21.332]]}}, {"contact_face": "(001)", "contact_strains_percent": [2.6, -5.1], "area_angstrom2": 59.9, "formula": "Al41P36Pd49V18", "electron_barrier_eV": 0.89, "hole_barrier_eV": 1.37, "interface_energy_J_per_m2": 0.1, "rough_electron_barriers_at_the_semiconductors_upper_and_lower_faces_from_the_field_in_its_middle_eV": [1.02, 0.76], "depth_of_the_deepest_atom_whose_bonding_differs_from_the_bulks_angstrom": 4.1, "k_mesh": [4, 4, 1], "largest_force_eV_per_angstrom": 0.05, "relaxation_settled": true, "thickest_mixed_layer_angstrom": 4.2, "contact_atoms": 67, "contact_atoms_over_3.6_angstrom_from_the_semiconductors": 35, "structure_from_the_learned_potential": {"lattice_angstrom": [[7.738, 0.0, 0.0], [0.0, 7.738, 0.0], [2.583, 1.036, 40.889]], "species": ["V", "V", "V", "V", "V", "V", "Pd", "Pd", "Pd", "Pd", "Pd", "Pd", "Al", "Al", "Pd", "Pd", "Pd", "Pd", "Pd", "Pd", "Al", "Al", "P", "P", "P", "P", "Pd", "Al", "Al", "Al", "Al", "P", "P", "P", "P", "Al", "Al", "Al", "Al", "P", "P", "P", "P", "Al", "Al", "Al", "Al", "P", "P", "P", "P", "Al", "Al", "Al", "Al", "P", "P", "P", "P", "Al", "Al", "Al", "Al", "P", "P", "P", "P", "Al", "Al", "Al", "Al", "P", "P", "P", "P", "Al", "Al", "Al", "Al", "P", "P", "P", "P", "Al", "Al", "Al", "Al", "P", "P", "P", "P", "Pd", "Pd", "Al", "Pd", "Al", "Pd", "Pd", "Al", "Pd", "Al", "Al", "Pd", "Pd", "Pd", "Pd", "Pd", "Pd", "V", "V", "V", "V", "V", "V", "Pd", "Pd", "Pd", "Pd", "Pd", "Pd", "Pd", "Pd", "Pd", "Pd", "Pd", "Pd", "V", "V", "V", "V", "V", "V", "Pd", "Pd", "Pd", "Pd", "Pd", "Pd", "Pd", "Pd", "Pd", "Pd", "Pd", "Pd"], "cartesian_positions_angstrom": [[1.273, 3.876, -15.804], [5.143, 3.876, -15.76], [5.14, 6.474, -15.569], [5.139, 1.278, -15.571], [1.269, 1.292, -15.548], [1.27, 6.458, -15.545], [7.062, 2.583, -14.255], [3.224, 2.584, -14.261], [3.225, 5.171, -14.255], [7.062, 5.171, -14.253], [3.175, 7.747, -14.173], [7.047, 7.747, -14.16], [1.284, 3.877, -13.214], [5.169, 3.877, -13.087], [5.157, 1.446, -12.525], [5.159, 6.312, -12.531], [1.293, 6.306, -12.528], [1.296, 1.449, -12.524], [7.229, 3.872, -11.636], [3.198, 3.869, -11.654], [3.254, 0.005, -11.631], [7.131, 7.746, -11.605], [3.957, 2.033, -10.4], [3.966, 5.711, -10.412], [0.038, 5.79, -10.361], [0.036, 1.958, -10.356], [3.777, -0.008, -9.01], [1.95, 5.792, -8.956], [1.948, 1.951, -8.95], [5.86, 5.775, -8.948], [5.857, 1.96, -8.944], [5.831, 7.736, -7.539], [1.835, 7.741, -7.499], [1.972, 3.874, -7.556], [5.826, 3.869, -7.534], [3.888, 3.87, -6.161], [3.839, -0.0, -6.161], [0.027, 3.87, -6.18], [-0.035, -0.001, -6.098], [3.869, 5.804, -4.788], [3.869, 1.935, -4.788], [0.0, 5.804, -4.788], [0.0, 1.935, -4.788], [5.804, 1.935, -3.42], [5.804, 5.804, -3.42], [1.935, 1.935, -3.42], [1.935, 5.804, -3.42], [5.804, 3.869, -2.052], [5.804, 0.0, -2.052], [1.935, 3.869, -2.052], [1.935, 0.0, -2.052], [0.0, 0.0, -0.684], [0.0, 3.869, -0.684], [3.869, 0.0, -0.684], [3.869, 3.869, -0.684], [0.0, 1.935, 0.684], [0.0, 5.804, 0.684], [3.869, 1.935, 0.684], [3.869, 5.804, 0.684], [1.935, 5.804, 2.052], [1.935, 1.935, 2.052], [5.804, 5.804, 2.052], [5.804, 1.935, 2.052], [1.935, 0.0, 3.42], [1.935, 3.869, 3.42], [5.804, 0.0, 3.42], [5.804, 3.869, 3.42], [3.869, 3.869, 4.788], [3.869, 0.0, 4.788], [7.738, 3.869, 4.788], [7.738, 0.0, 4.788], [3.868, 5.804, 6.161], [3.868, 1.932, 6.152], [7.744, 5.806, 6.162], [7.736, 1.933, 6.156], [1.936, 1.904, 7.521], [5.798, 1.938, 7.524], [5.806, 5.801, 7.528], [1.937, 5.832, 7.54], [1.936, 3.855, 8.858], [5.806, 0.004, 8.883], [5.793, 3.865, 8.918], [1.947, 0.012, 8.95], [0.031, 3.836, 10.237], [3.828, 3.912, 10.26], [7.703, 7.715, 10.3], [3.923, 0.018, 10.318], [7.734, 5.746, 11.606], [3.796, 5.817, 11.667], [0.053, 1.928, 11.692], [3.888, 2.006, 11.693], [5.853, 0.809, 12.682], [1.829, 6.257, 12.953], [2.022, 1.116, 12.962], [5.799, 5.706, 12.99], [5.786, 3.238, 13.029], [0.079, 2.31, 14.125], [3.792, 2.385, 14.196], [7.605, 7.476, 14.275], [3.904, 7.358, 14.308], [0.114, 4.792, 14.307], [3.706, 4.884, 14.325], [5.791, 3.66, 15.621], [1.881, 1.006, 15.694], [5.825, 1.058, 15.7], [1.913, 3.611, 15.704], [1.802, 6.19, 15.734], [5.934, 6.205, 15.751], [3.876, 7.488, 17.012], [3.857, 2.326, 17.018], [7.723, 2.328, 17.045], [3.844, 4.922, 17.135], [7.714, 7.536, 17.181], [7.729, 4.888, 17.174], [5.778, 6.21, 18.42], [1.932, 6.213, 18.412], [5.769, 1.051, 18.398], [1.946, 1.048, 18.382], [5.778, 3.623, 18.358], [1.931, 3.62, 18.398], [3.856, 7.499, 19.856], [7.727, 7.501, 19.854], [3.859, 2.337, 19.851], [7.724, 2.334, 19.83], [3.857, 4.914, 19.833], [7.724, 4.915, 19.833], [1.923, 1.045, 21.187], [5.786, 1.045, 21.191], [1.916, 3.618, 21.168], [5.793, 3.618, 21.161], [1.92, 6.207, 21.176], [5.79, 6.208, 21.179], [3.854, 7.498, 22.532], [7.725, 7.501, 22.53], [3.854, 2.331, 22.527], [7.724, 2.328, 22.519], [3.855, 4.914, 22.482], [7.724, 4.914, 22.493], [1.927, 1.045, 24.007], [5.784, 1.045, 24.004], [1.917, 3.616, 23.943], [5.795, 3.616, 23.94], [1.918, 6.212, 23.945], [5.794, 6.212, 23.945]]}, "structure_relaxed_in_r2scan": {"lattice_angstrom": [[7.738, 0.0, 0.0], [0.0, 7.738, 0.0], [2.546, 1.044, 40.912]], "species": ["V", "V", "V", "V", "V", "V", "Pd", "Pd", "Pd", "Pd", "Pd", "Pd", "Al", "Al", "Pd", "Pd", "Pd", "Pd", "Pd", "Pd", "Al", "Al", "P", "P", "P", "P", "Pd", "Al", "Al", "Al", "Al", "P", "P", "P", "P", "Al", "Al", "Al", "Al", "P", "P", "P", "P", "Al", "Al", "Al", "Al", "P", "P", "P", "P", "Al", "Al", "Al", "Al", "P", "P", "P", "P", "Al", "Al", "Al", "Al", "P", "P", "P", "P", "Al", "Al", "Al", "Al", "P", "P", "P", "P", "Al", "Al", "Al", "Al", "P", "P", "P", "P", "Al", "Al", "Al", "Al", "P", "P", "P", "P", "Pd", "Pd", "Al", "Pd", "Al", "Pd", "Pd", "Al", "Pd", "Al", "Al", "Pd", "Pd", "Pd", "Pd", "Pd", "Pd", "V", "V", "V", "V", "V", "V", "Pd", "Pd", "Pd", "Pd", "Pd", "Pd", "Pd", "Pd", "Pd", "Pd", "Pd", "Pd", "V", "V", "V", "V", "V", "V", "Pd", "Pd", "Pd", "Pd", "Pd", "Pd", "Pd", "Pd", "Pd", "Pd", "Pd", "Pd"], "cartesian_positions_angstrom": [[1.311, 3.883, -15.818], [5.178, 3.882, -15.769], [5.174, 6.504, -15.582], [5.175, 1.261, -15.588], [1.301, 1.279, -15.58], [1.303, 6.488, -15.574], [7.084, 2.586, -14.264], [3.241, 2.588, -14.27], [3.241, 5.178, -14.262], [7.084, 5.178, -14.259], [3.19, 7.753, -14.193], [7.089, 7.752, -14.186], [1.312, 3.881, -13.22], [5.185, 3.883, -13.108], [5.183, 1.439, -12.55], [5.186, 6.328, -12.548], [1.313, 6.312, -12.527], [1.315, 1.451, -12.53], [7.235, 3.876, -11.652], [3.22, 3.873, -11.643], [3.286, 0.01, -11.656], [7.152, 7.751, -11.617], [3.994, 2.035, -10.395], [3.996, 5.715, -10.402], [0.038, 5.789, -10.349], [0.04, 1.966, -10.345], [3.6, 0.002, -9.021], [1.945, 5.778, -8.959], [1.945, 1.97, -8.954], [5.868, 5.764, -8.95], [5.869, 1.985, -8.947], [5.794, 7.742, -7.573], [1.799, 7.742, -7.478], [1.968, 3.875, -7.554], [5.824, 3.875, -7.525], [3.886, 3.87, -6.162], [3.817, 0.001, -6.168], [0.027, 3.87, -6.173], [-0.083, 0.001, -6.12], [3.869, 5.804, -4.788], [3.869, 1.935, -4.788], [0.0, 5.804, -4.788], [0.0, 1.935, -4.788], [5.804, 1.935, -3.42], [5.804, 5.804, -3.42], [1.935, 1.935, -3.42], [1.935, 5.804, -3.42], [5.804, 3.869, -2.052], [5.804, 0.0, -2.052], [1.935, 3.869, -2.052], [1.935, 0.0, -2.052], [0.0, 0.0, -0.684], [0.0, 3.869, -0.684], [3.869, 0.0, -0.684], [3.869, 3.869, -0.684], [0.0, 1.935, 0.684], [0.0, 5.804, 0.684], [3.869, 1.935, 0.684], [3.869, 5.804, 0.684], [1.935, 5.804, 2.052], [1.935, 1.935, 2.052], [5.804, 5.804, 2.052], [5.804, 1.935, 2.052], [1.935, 0.0, 3.42], [1.935, 3.869, 3.42], [5.804, 0.0, 3.42], [5.804, 3.869, 3.42], [3.869, 3.869, 4.788], [3.869, 0.0, 4.788], [7.738, 3.869, 4.788], [7.738, 0.0, 4.788], [3.867, 5.802, 6.163], [3.864, 1.929, 6.16], [7.736, 5.804, 6.162], [7.73, 1.93, 6.162], [1.927, 1.888, 7.532], [5.794, 1.924, 7.539], [5.802, 5.784, 7.54], [1.931, 5.816, 7.54], [1.92, 3.845, 8.858], [5.8, -0.016, 8.9], [5.787, 3.85, 8.932], [1.937, -0.015, 8.956], [0.027, 3.803, 10.254], [3.806, 3.878, 10.263], [7.7, 7.7, 10.317], [3.91, 0.006, 10.332], [7.716, 5.716, 11.626], [3.772, 5.783, 11.66], [0.065, 1.899, 11.696], [3.858, 1.979, 11.684], [5.854, 0.861, 12.729], [1.813, 6.263, 12.957], [2.016, 1.159, 13.014], [5.771, 5.746, 12.99], [5.772, 3.279, 13.034], [0.056, 2.352, 14.15], [3.814, 2.384, 14.216], [7.596, 7.519, 14.291], [3.904, 7.349, 14.325], [0.089, 4.828, 14.338], [3.68, 4.887, 14.342], [5.772, 3.681, 15.626], [1.865, 1.019, 15.678], [5.826, 1.081, 15.714], [1.914, 3.625, 15.71], [1.775, 6.206, 15.734], [5.982, 6.234, 15.745], [3.889, 7.511, 16.978], [3.852, 2.338, 17.014], [7.721, 2.343, 17.046], [3.834, 4.97, 17.134], [7.71, 7.53, 17.213], [7.735, 4.929, 17.186], [5.764, 6.23, 18.416], [1.941, 6.228, 18.407], [5.765, 1.072, 18.397], [1.947, 1.065, 18.367], [5.773, 3.641, 18.342], [1.931, 3.635, 18.395], [3.852, 7.516, 19.873], [7.724, 7.516, 19.855], [3.857, 2.352, 19.862], [7.72, 2.35, 19.83], [3.853, 4.927, 19.829], [7.72, 4.932, 19.827], [1.921, 1.063, 21.196], [5.786, 1.06, 21.197], [1.914, 3.628, 21.176], [5.792, 3.633, 21.171], [1.92, 6.223, 21.184], [5.782, 6.226, 21.188], [3.852, 7.513, 22.547], [7.722, 7.514, 22.533], [3.852, 2.342, 22.537], [7.722, 2.339, 22.518], [3.846, 4.926, 22.497], [7.718, 4.928, 22.503], [1.916, 1.058, 24.025], [5.786, 1.058, 24.024], [1.91, 3.628, 23.958], [5.793, 3.629, 23.954], [1.91, 6.224, 23.964], [5.791, 6.223, 23.962]]}}], "notes_on_the_results": {"notes": ["in all of its cells the two crystals have mixed, so the interface isn't abrupt: the barrier there is that of the mixed layer found, and not of the contact's own crystal and face, and the interface energy includes the heat of that reaction, as far as this thin cell and short search let it go", "the search could add or remove atoms at the chemical potentials given, as if from a reservoir, and the interface energy includes what that gained; had the two crystals been their only source, with pure elements left over, the same cells would give 0.95 J/m², or less if those elements reacted in turn"]}, "run_times": ["structure search with the learned potential PET-MAD, 8 runs (93 to 204 atoms): 584 to 1,422 s each on 16 vCPUs (AMD EPYC).", "r²SCAN relaxation in our DFT code, 4 runs (93 to 204 atoms): 117 to 868 s each on 16 vCPUs (AMD EPYC, Intel Xeon).", "r²SCAN single point in our DFT code (143 atoms): 1,717 s on 16 vCPUs (Intel Xeon).", "r²SCAN single point in our DFT code, 3 runs (93 to 204 atoms): 101 to 300 s each on 16 vCPUs (AMD EPYC)."]}